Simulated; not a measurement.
{"formula": "Cs3CdCl5", "space_group": "I4/mcm", "property": "band gap under pressure", "method": {"name": "r²SCAN+rVV10, from cells of slightly less and more volume with the shape and atoms relaxed, at 0 K", "program": "dft", "known_error": "In our tests of r²SCAN on nine mostly stiff crystals without moments, the gap's dE/d ln V was on average 1.0 eV from the measured one and its dE/dP 7 meV per GPa, though a soft crystal's error per GPa can be many times that."}, "notes": ["The remaining notes are on the crystal's structure and ground state.", "The gap of a halide in r²SCAN+rVV10 is typically 25 to 35% too narrow, by our tests."], "caution": "Some of these results are doubtful; see the notes after them.", "values": {"gap_slope_with_pressure_meV_per_GPa": 52.7, "gap_slope_with_log_volume_eV": -0.82, "least_direct_gap_slope_with_log_volume_eV": -0.82, "hydrostatic_bulk_modulus_GPa": 15.6}, "structure": {"cell": {"a": 9.035, "c": 15.183}, "sites": [["Cs", "4a", 0, 0, 0.25], ["Cs", "8h", 0.156, 0.656, 0], ["Cd", "4b", 0, 0.5, 0.25], ["Cl", "4c", 0, 0, 0], ["Cl", "16l", 0.1532, 0.6532, 0.3479]], "relaxed_in": "r²SCAN+rVV10", "starting_structure": "a calculated one from the Materials Cloud three-dimensional crystals database, as copied in the data set Massive Atomic Diversity"}, "ground_state": {"method": "r²SCAN+rVV10", "program": "dft", "energy_above_hull_meV_per_atom": 28, "band_gap_eV": 4.13, "magnetic_order": "none"}, "notes_on_the_results": {"notes": ["With 2% less and more volume (steps of 0.02 in ln V), and the shape and atoms relaxed, the pressure changes by +0.33 and −0.29 GPa, which is a bulk modulus of 15.6 GPa. Each 1% of volume changes a by 0.39% and c by 0.22%.", "The r²SCAN+rVV10 gap changes by +17 meV when squeezed and by −16 meV when stretched, so dE/d ln V is −0.82 eV and dE/dP is 52.7 meV per GPa.", "The gap stays direct, so the least direct gap has nearly the same slope.", "A slope of under 1 eV in the volume is within the method's error, so even its sign is unsure."]}, "run_times": {"this_property": ["r²SCAN+rVV10 relaxation in a fixed cell, 5 runs (18 atoms, 75 k-points): from 10 s (1 step) to 17 s (3 steps) on 16 vCPUs (AMD EPYC), summing to 67 s.", "r²SCAN+rVV10 single point with band energies, 3 runs (18 atoms, 16 k-points, bands at 15 k-points): 9 to 12 s each on 16 vCPUs (AMD EPYC), summing to 33 s.", "Together these used 27 vCPU-minutes."]}}